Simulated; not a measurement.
{"formula": "CsBe2GaF8", "space_group": "R-3m", "property": "spin–orbit splittings at the band edges", "method": {"name": "r²SCAN with spin–orbit coupling", "program": "dft", "known_error": "In our tests on 11 semiconductors with no atom heavier than tellurium, r²SCAN's split-off energies were typically 5% under the measured ones (in Carrier and Wei, arXiv:cond-mat/0403409), while its gaps are usually too narrow, and its spin splittings have had only one test against measurement (Sakano et al., arXiv:1205.3005)."}, "notes": ["The bands, and so the gap, were made self-consistent with spin–orbit coupling, with no atom moved.", "The crystal has an inversion, which with time reversal keeps every level twofold, so no band's spins are split.", "Coordinates of k are in the reciprocal axes of the conventional cell.", "The remaining notes are on the crystal's structure and ground state.", "The gap of a halide in r²SCAN is typically 25 to 35% too narrow, by our tests."], "values": {"r²SCAN_gap_without_the_coupling_eV": 6.97, "r²SCAN_gap_with_the_coupling_eV": 6.92, "valence_top_at": "zone-boundary point k = (0, 0, 1.5)", "conduction_bottom_at": "Γ", "valence_spin_splitting_meV": 0, "valence_spin_splitting_coefficient_α_eV_Å": 0, "conduction_spin_splitting_meV": 0, "conduction_spin_splitting_coefficient_α_eV_Å": 0}, "structure": {"cell": {"a": 5.16, "c": 24.427}, "sites": [["Cs", "3a", 0, 0, 0], ["Be", "6c", 0, 0, 0.2353], ["Ga", "3b", 0, 0, 0.5], ["F", "6c", 0, 0, 0.2959], ["F", "18h", 0.1637, 0.8363, 0.2121]], "relaxed_in": "r²SCAN", "starting_structure": "a calculated one from the Alexandria database"}, "ground_state": {"method": "r²SCAN", "program": "dft", "energy_above_hull_meV_per_atom": 25, "magnetic_order": "none"}, "notes_on_the_results": {"notes": ["Without the coupling, neither edge is a threefold level that lies clear of the other bands, so no split-off energy is given."]}, "run_times": {"this_property": ["r²SCAN+SOC single point with band energies (12 atoms, 49 k-points, with a search for the band edges over many further k-points): 11 s on 16 vCPUs (Intel Xeon)."]}}